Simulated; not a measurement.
{"formula": "BiInS3", "space_group": "P2_1/m", "property": "point defect", "of": {"defect": "Bi on In's site"}, "method": {"name": "r²SCAN+rVV10 supercell at one k-point, searched from several starting structures in PBEsol, corrected for its size, and set against HSE06's band edges", "program": "VASP 6.6.1, with our DFT code for the band edges and the permittivity, and pydefect 0.10.1 for the correction", "known_error": "This sort of defect wasn't checked systematically, but donors' levels deeper than 0.1 eV were 0.4 eV from measured ones on average, and anion vacancies' 0.6 eV; formation energies were 0.5 eV off for Schottky and Frenkel pairs, nearly all in halides, and a like calculation of neutral oxygen vacancies was 0.8 eV off."}, "notes": ["Charges from +2 to 0 were calculated, in a supercell of 50 atoms whose images lie 10.2 Å apart. There, at one mean-value k-point, away from Γ, VASP relaxed ten defect structures with PBEsol, and then, with r²SCAN+rVV10, the best at each charge that the defect held. A relaxation stops, often at its first step in the second functional, once it is predicted to gain under 4 meV more in the first or 8 meV in the second, and that gain is counted. One that runs out of steps may have up to 50 meV left. The size correction (after Kumagai and Oba) uses a static permittivity of 14 to 48 by axis.", "The remaining notes are on the crystal's structure and ground state.", "Without spin–orbit coupling, the gap in r²SCAN+rVV10 of a compound of Pb, Bi or Po can be far wider than the real one, as it is in PbTe and Bi₂Te₃.", "With spin–orbit coupling a gap in r²SCAN+rVV10 is usually too narrow, so it needn't be nearer the real one than the gap without."], "caution": "Some of these results are doubtful; see the notes after them.", "structure": {"cell": {"a": 6.535, "b": 3.887, "c": 9.791, "beta": 92.66}, "sites": [["Bi", "2e", 0.1092, 0.25, 0.3512], ["In", "2e", 0.7436, 0.25, 0.9946], ["S", "2e", 0.0713, 0.25, 0.851], ["S", "2e", 0.4269, 0.25, 0.1474], ["S", "2e", 0.748, 0.25, 0.4799]], "relaxed_in": "r²SCAN+rVV10", "starting_structure": "a calculated one from the Materials Project"}, "values": {"host_band_gap_eV": 1.97, "stable_charges": [0], "further_charges_may_be_stable": true, "transition_levels": [], "formation_energy_with_fermi_level_at_valence_band_top_eV": {"+2": 0.25, "0": 0.19}, "formation_energy_with_fermi_level_in_mid_gap_eV": 0.19, "growth_for_these_energies": {"favours_the_defect": "most", "chemical_potentials_from_elements_at_0_K_eV": {"Bi": -1.13, "In": -1.95}, "in_equilibrium_with": ["the phases into which the crystal would decompose, in its place", "solid Bi₂S₃ from the Materials Project", "solid Bi₃In₅S₁₂ from the Materials Project"]}}, "ground_state": {"method": "r²SCAN+rVV10", "program": "our DFT code", "energy_above_hull_meV_per_atom": 29, "magnetic_order": "none"}, "notes_on_the_results": {"notes": ["Aligned by the mean electrostatic potential, HSE06's valence-band top lies 0.27 eV below r²SCAN+rVV10's, and its conduction-band bottom 0.12 eV above r²SCAN+rVV10's, whose gap is 1.58 eV with the supercell's settings. These values leave out spin–orbit coupling, which narrows the ground state's gap by 0.50 eV. Unless it is said below, a deep level stays put while those edges move, so its depth changes by that edge's shift.", "The defect is neutral at every Fermi level, with no level in the gap. No positive state was found to be stable in the gap (though the crossing (+2/0) lies only 0.03 eV inside the valence band).", "At a charge of 0, it has 6 S at 2.74 to 2.85 Å, where In had 6 S at 2.61 to 2.71 Å.", "These energies put the crystal 23 meV per atom above its competing phases of other formulas, which is within the functional's error, so it is taken as level with them, which narrows the chemical potentials' range or fixes them.", "No run was made at a negative charge, since the search stops where PBEsol shows no level of the defect's own for more electrons, so such a state isn't ruled out. Not every starting structure settled in the search for a distortion that traps an electron at a charge of +2, so a lower state at a charge of +1 may have been missed.", "These further numbers aren't settled. A state at a charge of +1 isn't counted, since a carrier is too loosely held for this method to be trusted on its energy. If it is counted, then by r²SCAN+rVV10's own states, at +2, +1 and 0, (+1/0) lies 0.01 eV above the valence-band top. A carrier in a wide orbital is counted from its band edge there, and moves with it from r²SCAN to HSE06. The energy of so spread a hole depends on the cell. At its one k-point, the perfect crystal's highest filled level lies 0.07 eV below the valence-band top.", "At a charge of +2, where it isn't stable, the last carriers may be the band's own, which only so small a cell holds near the defect. Only the nearest neighbours are listed, so longer bonds may be left out.", "The remaining notes are on the crystal's structure and ground state.", "The crystal lies 29 meV per atom above another structure of this formula, one built by analogy with a form of InSbS₃, in space group Pnma."]}, "run_times": {"this_property": ["Our DFT code, r²SCAN single point, 2 runs (10 atoms): 7 s (36 k-points) and 39 s (150 k-points) on 4 vCPUs.", "Our DFT code, r²SCAN single point with band energies (10 atoms, 36 k-points, bands at 102 k-points): 7 s on 16 vCPUs (Intel Xeon).", "Our DFT code, r²SCAN single point with band energies, 4 runs (10 atoms): from 8 s (72 k-points, bands at 4 k-points) to 15 s (36 k-points, bands at 46 k-points) on 4 vCPUs (Intel Xeon), summing to 48 s.", "Our DFT code, HSE06 single point with band energies (10 atoms, 36 k-points, bands at 5 k-points): 73 s on 16 vCPUs (AMD EPYC).", "Our DFT code, r²SCAN DFPT Γ-point phonons, permittivity and Born charges with their ground state (10 atoms, 60 k-points, further k-points of its own for the field's response): 84 s on 4 vCPUs (AMD EPYC 9R45).", "pydefect, finite-size charge corrections, 7 runs: 2 s each on 4 vCPUs, summing to 14 s.", "Its runs, timed or not, include those on the perfect crystal, and any on an element, but not those behind its hull of competing phases."]}}